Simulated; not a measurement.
{"formula": "RbBaCrH6", "space_group": "F-43m", "property": "band gap", "method": {"name": "HSE06, without phonons or spin–orbit coupling", "program": "dft", "known_error": "In our tests on 44 magnetic insulators of 3d metals, HSE06 missed the measured gap, mostly an edge of absorption, by 0.7 eV on average, and was usually too wide."}, "notes": ["Whether the gap is direct is judged in the zone of the magnetic cell, which is twice as large as the crystal's primitive cell and folds its bands.", "HSE06 can open a false gap in a magnetic chalcogenide, pnictide or intermetallic compound of V, Cr, Fe, Co or Ni that is really a metal, or make a real gap far too wide: in one of our tests three times the measured one.", "Excitations within a partly filled d shell can absorb light far below this gap.", "The remaining notes are on the crystal's structure and ground state.", "r²SCAN can choose the wrong magnetic order, or give one to a crystal that really has none."], "values": {"band_gap_eV": 4.74, "gap_type": "indirect, but nearly direct", "least_direct_gap_eV": 4.76}, "structure": {"cell": {"a": 8.179}, "sites": [["Rb", "4a", 0, 0, 0], ["Ba", "4b", 0.5, 0.5, 0.5], ["Cr", "4c", 0.25, 0.25, 0.25], ["H", "24g", 0.0379, 0.25, 0.25]], "relaxed_in": "r²SCAN", "starting_structure": "a calculated one, made by putting other elements into a structure from the Materials Project or the Crystallography Open Database and relaxing it with the learned potential PET-OMat"}, "ground_state": {"method": "r²SCAN", "program": "dft", "energy_above_hull_meV_per_atom": 0, "band_gap_eV": 3.25, "magnetic_order": "antiferromagnetic"}, "run_times": {"this_property": ["HSE06 single point (18 atoms, 32 k-points, spin-polarised): 18 s on 16 vCPUs (Intel Xeon)."]}}